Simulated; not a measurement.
{"formula": "CaSc4S6", "space_group": "Cmcm", "property": "Bader charges", "method": {"name": "r²SCAN, with Bader's analysis of the density", "program": "our DFT code", "known_error": "In our tests on over 100 crystals, our DFT code's and VASP's mean charges of an element differed by 0.01 e in the median, and by about 0.3 e at most, in perchlorates, where our DFT code's match a calculation with all the electrons."}, "notes": ["Sites are numbered by element in the order of the structure's list, and are given only where an element's atoms differ by 0.05 e or more.", "A Bader charge is not an oxidation state: in a salt it's usually smaller, and in an alloy it also counts how the atoms share the space.", "Our own script averages the atoms' charges, and gives any maximum of the density on a bond between two like atoms of a non-metal or metalloid to those atoms.", "Electrons between the atoms, as in an electride, count as an atom's unless the density has a maximum there."], "structure": {"cell": {"a": 3.705, "b": 12.192, "c": 19.153}, "sites": [["Ca", "4c", 0, 0.1561, 0.25], ["Sc", "8f", 0, 0.0946, 0.629], ["Sc", "8f", 0, 0.3631, 0.5407], ["S", "4a", 0, 0, 0], ["S", "4c", 0, 0.8242, 0.25], ["S", "8f", 0, 0.2715, 0.0836], ["S", "8f", 0, 0.4569, 0.6597]], "relaxed_in": "r²SCAN", "starting_structure": "a calculated one from the Alexandria database"}, "values": {"mean_charges_e": {"Ca": 1.53, "Sc": 1.76, "S": -1.43}, "charges_of_unlike_sites_e": {"Sc1": 1.8, "Sc2": 1.72, "S1": -1.54, "S2": -1.32, "S3": -1.48, "S4": -1.37}, "mean_basin_volumes_Å3": {"Ca": 13.2, "Sc": 10.5, "S": 26.9}}, "ground_state": {"method": "r²SCAN", "program": "our DFT code", "energy_above_hull_meV_per_atom": 36, "magnetic_order": "none"}, "run_times": {"this_property": ["Our DFT code, r²SCAN single point with Bader charges (22 atoms, 216 k-points): 19 s on 16 vCPUs (AMD EPYC)."]}}